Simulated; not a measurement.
{"formula": "ZrRhIrAl", "space_group": "F-43m", "property": "Mössbauer parameters", "of": {"nucleus": "193Ir"}, "method": {"name": "r²SCAN", "program": "dft", "known_error": "In our tests its isomer shifts missed 7 measured ones by 0.12 mm/s on average, of a range of 2.5, but none was in an alloy."}, "notes": ["The parameters are for atoms at rest. They are calculated with harder PAW data than usual. Velocities are for the γ ray of 73 keV.", "The hyperfine field rests on the calculated magnetic order, leaves out its orbital and dipolar parts, which can be as large, and isn't given as a value. It has hardly been tested at this nucleus, and may be several times off.", "The isomer shift is against Ir metal, from the density at the nucleus by a straight line that is fitted to the measured shifts of 7 sites. So few sites make the known error itself unsure, and five of them are complex ions, which we calculated in salts of our own choice.", "The values leave out spin–orbit coupling."], "caution": "The crystal's structure or ground state is in some doubt; see the notes after the results.", "values": {"sites": {"Ir": {"isomer_shift_mm_per_s": 0.67, "quadrupole_splitting_mm_per_s": 0, "contact_hyperfine_field_T": null}}}, "structure": {"cell": {"a": 6.317}, "sites": [["Zr", "4a", 0, 0, 0], ["Rh", "4c", 0.25, 0.25, 0.25], ["Ir", "4d", 0.75, 0.75, 0.75], ["Al", "4b", 0.5, 0.5, 0.5]], "relaxed_in": "r²SCAN", "starting_structure": "a calculated one from the Alexandria database"}, "ground_state": {"method": "r²SCAN", "program": "dft", "energy_above_hull_meV_per_atom": 66, "magnetic_order": "ferromagnetic", "kind_of_order_is_decided_in_this_method": false}, "notes_on_the_results": {"notes": ["At Ir the calculation gives a contact hyperfine field of +132.9 T, counted as positive along the crystal's net spin moment.", "By Löwdin's projections, Ir's d orbitals hold 8.07 electrons. These counts move charge from anions to cations, so they compare only between sites with like neighbours, and to about 0.03 electron.", "The remaining notes are on the crystal's structure and ground state.", "The magnetic order is undecided, since the lowest states are too close to rank with confidence. DFT often gives a metal weak moments that the real one lacks, so this one's may not be real."]}, "run_times": {"this_property": ["r²SCAN single point with electric field gradients (4 atoms, 25×25×25 k-mesh, spin-polarised, 800 eV cutoff): 1.7 min on 16 vCPUs (Intel Xeon).", "r²SCAN single point with electric field gradients (4 atoms, 18×18×18 k-mesh, spin-polarised, 800 eV cutoff): 3.0 min on 4 vCPUs (Intel Xeon).", "r²SCAN single point (4 atoms, 3,456 k-points, spin-polarised): 81 s on 4 vCPUs (Intel Xeon).", "Together these used 45 vCPU-minutes."]}}